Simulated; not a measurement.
{"formula": "SrIrGe3", "space_group": "I4mm", "property": "electron–phonon coupling and superconductivity", "method": {"name": "Harmonic phonons and their coupling to the electrons by linear response in r²SCAN, without spin–orbit coupling, and then the isotropic Eliashberg equations, with an assumed μ* of 0.13, the conventional value (arXiv:cond-mat/9604124), which we take at the phonons' root mean square energy", "program": "dft", "known_error": "In our tests on 39 superconductors it gave 0.3 to 5.5 times the measured transition temperature, and typically 1.3 times, on 20 its λ was typically 1.5 times the value inferred from experiment, and a few metals that hardly superconduct, or don't, got transitions of up to 12 K."}, "notes": ["The mesh of phonons stands for a supercell 13 Å wide. The electrons' smearing of 0.4 eV, with which the phonons were calculated, can hide a weak charge-density wave. For the sums over the Fermi surface, the phonons and their coupling were interpolated onto a much denser mesh.", "Spin–orbit coupling is left out, which may matter with Ir.", "Our own script gets the gap at 0 K, which is Δ and not 2Δ, from the isotropic transition by Mitrović's fit, the coherence length from that gap, and the penetration depth from λ and the plasma energy, as means over directions for a crystal without defects."], "caution": "Some of these results are doubtful; see the notes after them.", "structure": {"cell": {"a": 4.48, "c": 10.097}, "sites": [["Sr", "2a", 0, 0, 0], ["Ir", "2a", 0, 0, 0.3499], ["Ge", "2a", 0, 0, 0.5879], ["Ge", "4b", 0, 0.5, 0.2462]], "relaxed_in": "r²SCAN", "starting_structure": "a calculated one from the Materials Project"}, "values": {"electron_phonon_coupling_lambda": 0.43, "lambda_by_the_element_that_moves": {"Sr": 0.09, "Ir": 0.09, "Ge": 0.24}, "three_lowest_branches_share_of_lambda_percent": 31, "most_strongly_coupled_share_of_the_zone_that_gives_half_of_lambda_percent": 45, "superconducting_temperature_K": 0.4, "superconducting_temperature_at_other_mu_star_K": {"0.10": 0.85, "0.16": 0.15}, "superconducting_temperature_anisotropic_K": 0.42, "superconducting_temperature_by_mcmillans_formula_K": 0.46, "superconducting_temperature_by_allen_and_dynes_formula_K": 0.47, "superconducting_gap_meV": 0.061, "london_penetration_depth_nm": 57, "coherence_length_nm": 1500, "sommerfeld_coefficient_with_phonon_enhancement_mJ_per_K2_per_mol_of_formula_units": 5.4, "states_of_both_spins_at_fermi_level_per_eV_per_atom": 0.32, "plasma_energy_eV": 4.1, "root_mean_square_fermi_speed_1e6_m_per_s": 0.64, "coupling_weighted_logarithmic_mean_phonon_energy_meV": 14, "coupling_weighted_root_mean_square_phonon_energy_meV": 16, "lambda_times_mean_square_phonon_energy_meV2": 110, "phonon_energy_below_which_half_of_lambda_lies_meV": 14, "highest_phonon_energy_meV": 31}, "ground_state": {"method": "r²SCAN", "program": "dft", "energy_above_hull_meV_per_atom": 0, "magnetic_order": "none"}, "notes_on_the_results": {"notes": ["The anisotropic transition temperature is from equations that let the gap vary over the Fermi surface, and follow the density of states away from the Fermi level. At a quarter of that temperature, the middle 90% of the states at the Fermi level have gaps of 0.051 to 0.076 meV, a spread of 40% of their mean. With a transition under 1 K, that spread is unsure, and isn't among the values.", "With an eighth of the points on the mesh for the Fermi surface, λ comes out within 1%, and the transition within 0.1 K. The full mesh's density of states is within 3% of the converged one. The phonons' own mesh wasn't refined. At q = (0.5, 0, 0.5) in the reciprocal axes of the cell that is given, where a distortion would double the primitive cell, the phonons are merely interpolated, so an instability there could be missed."]}, "run_times": {"this_property": ["r²SCAN single point, 2 runs (5 atoms): 8 s (5×5×5 k-mesh) and 19 s (864 k-points) on 4 vCPUs (Intel Xeon).", "r²SCAN relaxation (5 atoms, 400 k-points, 3 steps): 18 s on 4 vCPUs (Intel Xeon).", "r²SCAN DFPT electron–phonon coupling with its ground state, Boltzmann resistivity and Eliashberg equations (5 atoms, 432 k-points, 16-point q-mesh, 8,192-point fine k- and q-mesh): 47 min on 16 vCPUs (Intel Xeon).", "Together these used 12 vCPU-hours."]}}